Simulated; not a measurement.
{"formula": "Ac5Np2O12", "space_group": "P1", "property": "Mössbauer parameters", "of": {"nucleus": "237Np"}, "method": {"name": "r²SCAN", "program": "dft", "known_error": "In our tests its isomer shifts missed 6 measured ones by 6 mm/s on average, of a range of 92."}, "notes": ["The parameters are for atoms at rest. They are calculated with harder PAW data than usual. Velocities are for the γ ray of 59.54 keV. They are calculated without the U, on the structure and in the magnetic order that r²SCAN+U gave. The coupling is eQVzz, for the ground level's tabulated quadrupole moment Q of +3886 mb (Stone, IAEA, INDC(NDS)-0833, 2021). A site's number counts its element's sites in the structure's order.", "The isomer shift is against NpAl₂, from the density at the nucleus by a straight line that is fitted to the measured shifts of 6 sites. So few sites, of which only one is in a metal, make the known error itself unsure. The one of Np(VI) was missed by 16 mm/s when it was left out of the fit. We haven't compared this nucleus's calculated couplings with measured ones.", "Spin–orbit coupling is left out, which can move the gradients at and beside Np. In our tests it moved some heavy elements' by next to nothing, and Bi's in Bi₂Se₃ by over half.", "The gradients are those of the magnetic state, whose order, uneven filling of the orbitals or slight distortion can give a site a gradient or an asymmetry that the structure's symmetry forbids.", "The remaining notes are on the crystal's structure and ground state.", "The ground state's moments on neptunium are the spins alone, without the orbital moments that spin–orbit coupling brings. The real moments on neptunium, and their order, may be quite different, or they may vanish.", "With spin–orbit coupling a gap in r²SCAN+U is usually too narrow, so it needn't be nearer the real one than the gap without.", "r²SCAN+U can choose the wrong magnetic order, or give one to a crystal that really has none.", "With a U, an order of the f orbitals can distort a crystal far more than it really does."], "caution": "The crystal's structure or ground state is in some doubt; see the notes after the results.", "structure": {"cell": {"a": 6.692, "b": 7.539, "c": 8.076, "alpha": 74.62, "beta": 89.98, "gamma": 63.76}, "sites": [["Ac", "1a", 0, 0, 0], ["Ac", "1a", 0.0054, 0, 0.5345], ["Ac", "1a", 0.3951, 0.2105, 0.7294], ["Ac", "1a", 0.3998, 0.2122, 0.1946], ["Ac", "1a", 0.6947, 0.6049, 0.8649], ["Np", "1a", 0.4546, 0.6056, 0.3649], ["Np", "1a", 0.9445, 0.6047, 0.3653], ["O", "1a", 0.1064, 0.2901, 0.9449], ["O", "1a", 0.1451, 0.2695, 0.4467], ["O", "1a", 0.2042, 0.6117, 0.5437], ["O", "1a", 0.208, 0.6026, 0.1851], ["O", "1a", 0.2761, 0.922, 0.2852], ["O", "1a", 0.2945, 0.9164, 0.7888], ["O", "1a", 0.5956, 0.2878, 0.444], ["O", "1a", 0.6054, 0.2944, 0.9409], ["O", "1a", 0.6925, 0.6062, 0.1806], ["O", "1a", 0.6989, 0.5952, 0.5521], ["O", "1a", 0.7901, 0.9206, 0.7849], ["O", "1a", 0.8066, 0.9401, 0.2829]], "relaxed_in": "r²SCAN+U (U = 1 eV on Np)", "starting_structure": "a calculated one from the Alexandria database"}, "values": {"sites": {"Np1": {"isomer_shift_mm_per_s": -36, "quadrupole_coupling_mm_per_s": null}, "Np2": {"isomer_shift_mm_per_s": -11, "quadrupole_coupling_mm_per_s": null}}, "mean_isomer_shift_mm_per_s": -24}, "ground_state": {"method": "r²SCAN+U", "program": "dft", "energy_above_hull_meV_per_atom": 72, "magnetic_order": "ferromagnetic", "kind_of_order_is_decided_in_this_method": false}, "notes_on_the_results": {"notes": ["At Np1 the calculation gives a quadrupole coupling eQVzz of −35.26 mm/s, from Vzz = −18.0 at 85° to its shortest bond (to O) and η = 0.30, with Vzz in 10²¹ V/m².", "At Np2 the calculation gives a quadrupole coupling eQVzz of +44.39 mm/s, from Vzz = +22.7 along c and η = 0.57, with Vzz in 10²¹ V/m².", "No quadrupole coupling is given as a value, since the f shell may be partly filled, and this calculation can't be relied on for which of its orbitals are filled.", "No hyperfine field is given, since at Np it usually comes mostly from the 5f electrons' orbital moment, which needs spin–orbit coupling.", "The remaining notes are on the crystal's structure and ground state.", "The crystal's structure is within 0.1 Å of space group C2.", "The crystal's relaxation began in space group C2/m with 19 atoms in the primitive cell, and didn't keep that symmetry.", "The magnetic order is undecided, since an order that lay near or below parallel spins in rougher runs has no final run on this structure.", "The electrons with a U may settle in several states, and this is the lowest that a search found in this cell."]}, "run_times": {"this_property": ["r²SCAN single point, 2 runs (19 atoms, spin-polarised): 1.9 min (36 k-points) and 5.0 min (120 k-points) on 16 vCPUs (Intel Xeon).", "r²SCAN single point with electric field gradients (19 atoms, 120 k-points, spin-polarised, 800 eV cutoff): 20 min on 16 vCPUs (Intel Xeon).", "Together these used 7.3 vCPU-hours."]}}